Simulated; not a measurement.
{"formula": "Cu2CoSnS4", "space_group": "I-42m", "property": "relaxed structure and ground state", "method": {"name": "r²SCANh", "program": "dft", "in_general": "The crystal is relaxed with density functional theory in a plane-wave PAW code, using r²SCANh, a hybrid of r²SCAN with a tenth of exact exchange, with spin. DFT starts from a learned potential's guess (PET-MAD or PET-OMat) where that lies near the starting structure, and from the starting structure too where the guess goes far. A few collinear magnetic orders are tried wherever a moment survives, and the relaxation keeps the starting symmetry unless such an order lowers it. All this is at 0 K, for perfectly ordered crystals, without zero-point energy, spin–orbit coupling, a Hubbard U or long-range dispersion forces. Here r²SCAN relaxes each crystal first and searches its magnetic orders. r²SCANh then relaxes it again on a coarser k-mesh, and its energy is corrected to the usual mesh by the change that r²SCAN shows between the two. That leaves an error of about 2 meV per atom in an insulator, and up to 20 in a metal. Where both functionals give a crystal no moments and a gap of over 0.15 eV, and r²SCAN shows that the coarser mesh displaces its structure, that is corrected in the same way.", "caveats": ["The hcp Co that was compared keeps the crystal's symmetry. In our tests in HSE06, a state of its d orbitals with lower symmetry lay up to 0.11 eV per atom below that, though still above fcc Co."]}, "notes": ["The hcp Co that was compared keeps the crystal's symmetry. In our tests in HSE06, a state of its d orbitals with lower symmetry lay up to 0.11 eV per atom below that, though still above fcc Co."], "structure": {"cell": {"a": 5.385, "c": 10.777}, "sites": [["Cu", "4d", 0, 0.5, 0.25], ["Co", "2a", 0, 0, 0], ["Sn", "2b", 0, 0, 0.5], ["S", "8i", 0.2403, 0.2403, 0.1307]], "relaxed_in": "r²SCANh", "starting_structure": "a measured one from the Crystallography Open Database", "before_relaxation": {"space_group": "I-42m", "cell": {"a": 5.396, "c": 10.789}, "sites": [["Cu", "4d", 0, 0.5, 0.25], ["Co", "2a", 0, 0, 0], ["Sn", "2b", 0, 0, 0.5], ["S", "8i", 0.2421, 0.2421, 0.1332]]}}, "values": {"volume_Å3_per_atom": 19.53, "density_g_per_cm3": 4.6, "formation_energy_eV_per_atom": -0.549, "band_gap_eV": 1.51, "least_direct_gap_eV": 1.56, "magnetic_order": "antiferromagnetic", "net_spin_moment_μB_per_formula_unit": 0.0, "largest_atomic_spin_moment_μB": 2.42}, "measured": ["Measured at an unlisted temperature: a = 5.396 Å and c = 10.789 Å (Gulay et al., Journal of Alloys and Compounds 377, 306, 2004; COD 1533607). The relaxed volume is 0.5% smaller. In the measured cell, the relaxed fractional coordinates put every atom within 0.03 Å of its measured place."], "notes_on_the_results": {"notes": ["Relaxed Cu₂CoSnS₄: space group I-42m, 8 atoms in the primitive cell, 19.53 Å³ per atom, 4.60 g/cm³", "Neighbours: Cu has 4 S at 2.30 Å [CuS₄ tetrahedron]. Co has 4 S at 2.31 Å [CoS₄ tetrahedron, angles 105 to 112°]. Sn has 4 S at 2.43 Å [SnS₄ tetrahedron]. S has 2 Cu at 2.30 Å, 1 Co at 2.31 Å and 1 Sn at 2.43 Å. The shortest Cu–Cu distance is 3.81 Å, Co–Sn 3.81 Å, Cu–Co 3.81 Å and Cu–Sn 3.81 Å.", "Formation energy: −0.549 eV per atom, from fcc Cu (space group Fm-3m), ferromagnetic fcc Co (space group Fm-3m; r²SCANh puts this form 136 meV per atom lower than hcp Co), grey Sn (space group Fd-3m) and orthorhombic S₈ (space group Fddd).", "Magnetism: antiferromagnetic, with no net moment. Spins are opposed in half of the Co–Co pairs at 5.39 Å and in half at 6.60 Å. The spins form alternating (101) layers, 4.8 Å apart. The moments within atomic spheres, whose radii are about 0.4 of each atom's shortest bond and so grow with it, are Co ±2.42, S ±0.04 μB. r²SCAN searched the magnetic orders from five collinear starts, and its best with opposed spins was then relaxed in r²SCANh, as were parallel spins. In r²SCANh it lies 11.8 meV per Co below them. In r²SCAN itself, the best order with opposed spins lies 27 meV per Co below parallel spins.", "r²SCAN had relaxed the crystal to 19.39 Å³ per atom.", "Band gap (r²SCANh): 1.51 eV, indirect. The least direct gap is 1.56 eV. That is in the zone of the magnetic cell, which is twice as large as the crystal's primitive cell and folds its bands. On this structure r²SCAN's gap is 0.81 eV, and its least direct gap is 0.85 eV."]}, "run_times": {"this_calculation": ["r²SCAN single point, 12 runs: from 4 s (8 atoms, 75 k-points, light settings) to 23 s (16 atoms, 32 k-points, spin-polarised) on 4 vCPUs, summing to 2.7 min.", "r²SCAN single point, 3 runs (16 atoms, spin-polarised): from 11 s (120 k-points) to 22 s (64 k-points, light settings) on 16 vCPUs, summing to 48 s.", "r²SCAN relaxation (8 atoms, 147 k-points, spin-polarised, 5 steps): 21 s on 4 vCPUs (AMD EPYC).", "r²SCANh single point, 3 runs (spin-polarised): from 47 s (16 atoms, 24 k-points) to 56 s (16 atoms, 32 k-points) on 16 vCPUs, summing to 2.6 min.", "PBEsol+U single point, 4 runs (spin-polarised): from 5 s (8 atoms, 16 k-points) to 10 s (16 atoms, 15 k-points) on 4 vCPUs (AMD EPYC), summing to 28 s.", "PBEsol+U search for the lowest filling of the orbitals, 2 runs (spin-polarised, light settings): 6 s (8 atoms, 16 k-points) and 39 s (16 atoms, 15 k-points) on 4 vCPUs (AMD EPYC).", "r²SCANh single point, 2 runs (spin-polarised): 43 s (8 atoms, 4×4×4 k-mesh) and 4.0 min (16 atoms, 32 k-points) on 16 vCPUs (AMD EPYC).", "r²SCANh relaxation, 2 runs (spin-polarised, 5 steps): 69 s (8 atoms, 4×4×4 k-mesh) and 1.9 min (16 atoms, 32 k-points) on 16 vCPUs (AMD EPYC).", "r²SCAN single point with band energies, 2 runs (16 atoms, 120 k-points, spin-polarised): 34 s (bands at 50 k-points) and 46 s (bands at 143 k-points) on 16 vCPUs (AMD EPYC).", "r²SCANh single point with band energies (16 atoms, 24 k-points, bands at 7 k-points, spin-polarised): 5.5 min on 16 vCPUs (Intel Xeon).", "Together these used 5.1 vCPU-hours."]}}